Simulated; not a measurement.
{"formula": "CsIn(HPO4)2", "space_group": "P2_1/c", "property": "electric field gradients and quadrupole couplings", "method": {"name": "r²SCAN", "program": "dft", "known_error": "In our tests on 74 crystals, 83 quadrupole couplings of various elements lay typically 10% from the measured ones, and within 25% four times in five, though small ones can be far off."}, "notes": ["The gradients are for atoms at rest. Vzz is the tensor's principal value of largest size. A coupling is the size of eQVzz/h, for the isotope's tabulated quadrupole moment Q (Stone, IAEA, INDC(NDS)-0833, 2021). A site's number counts its element's sites in the structure's order.", "Spin–orbit coupling is left out, which can move the gradients at and beside In. In our tests it moved some heavy elements' by next to nothing, and Bi's in Bi₂Se₃ by over half.", "Our tests had no ²H. Where water or a CH₃, NH₃ or NH₄ group turns, a measured coupling is an average, and can be far smaller.", "The remaining notes are on the crystal's structure and ground state.", "The gap in r²SCAN is typically 20 to 30% too narrow, by our tests."], "caution": "Some of these results are doubtful; see the notes after them.", "structure": {"cell": {"a": 5.347, "b": 9.208, "c": 14.815, "beta": 94.25}, "sites": [["Cs", "4e", 0.2371, 0.0022, 0.3908], ["In", "4e", 0.2533, 0.5377, 0.351], ["H", "4e", 0.237, 0.2079, 0.0467], ["H", "4e", 0.3326, 0.7043, 0.1746], ["P", "4e", 0.2118, 0.6525, 0.5614], ["P", "4e", 0.2693, 0.2411, 0.6917], ["O", "4e", 0.0625, 0.1543, 0.2128], ["O", "4e", 0.067, 0.1236, 0.9261], ["O", "4e", 0.2377, 0.0907, 0.7314], ["O", "4e", 0.2505, 0.6828, 0.4624], ["O", "4e", 0.2551, 0.2064, 0.5855], ["O", "4e", 0.2824, 0.6959, 0.1088], ["O", "4e", 0.3785, 0.5344, 0.6038], ["O", "4e", 0.4685, 0.6987, 0.2799]], "relaxed_in": "r²SCAN", "starting_structure": "a measured one from the Crystallography Open Database"}, "values": {"sites": {"Cs": {"Vzz_1e21_V_per_m2": 7.35, "asymmetry": 0.3, "isotope": "133Cs", "quadrupole_coupling_size_MHz": 0.609, "highest_NQR_line_MHz": 0.129}, "In": {"Vzz_1e21_V_per_m2": -2.84, "asymmetry": 0.36, "Vzz_axis": "towards a neighbouring O", "isotope": "115In", "quadrupole_coupling_size_MHz": 52.9, "highest_NQR_line_MHz": 8.73}, "H1": {"Vzz_1e21_V_per_m2": 3.74, "asymmetry": 0.09, "isotope": "2H", "quadrupole_coupling_size_MHz": 0.259, "highest_NQR_line_MHz": 0.2}, "H2": {"Vzz_1e21_V_per_m2": 2.92, "asymmetry": 0.11, "isotope": "2H", "quadrupole_coupling_size_MHz": 0.202, "highest_NQR_line_MHz": 0.157}, "P1": {"Vzz_1e21_V_per_m2": 3.17, "asymmetry": 0.17}, "P2": {"Vzz_1e21_V_per_m2": 3.61, "asymmetry": 0.3}, "O1": {"Vzz_1e21_V_per_m2": 10.2, "asymmetry": 0.35, "isotope": "17O", "quadrupole_coupling_size_MHz": 6.31, "highest_NQR_line_MHz": 1.85}, "O2": {"Vzz_1e21_V_per_m2": 9.52, "asymmetry": 0.43, "isotope": "17O", "quadrupole_coupling_size_MHz": 5.89, "highest_NQR_line_MHz": 1.71}, "O3": {"Vzz_1e21_V_per_m2": 10.3, "asymmetry": 0.25, "isotope": "17O", "quadrupole_coupling_size_MHz": 6.4, "highest_NQR_line_MHz": 1.9}, "O4": {"Vzz_1e21_V_per_m2": 9.56, "asymmetry": 0.45, "isotope": "17O", "quadrupole_coupling_size_MHz": 5.92, "highest_NQR_line_MHz": 1.71}, "O5": {"Vzz_1e21_V_per_m2": 12.9, "asymmetry": 0.94, "isotope": "17O", "quadrupole_coupling_size_MHz": 7.96, "highest_NQR_line_MHz": 2.13}, "O6": {"Vzz_1e21_V_per_m2": 11.7, "asymmetry": 0.88, "isotope": "17O", "quadrupole_coupling_size_MHz": 7.23, "highest_NQR_line_MHz": 1.95}, "O7": {"Vzz_1e21_V_per_m2": 10.2, "asymmetry": 0.18, "isotope": "17O", "quadrupole_coupling_size_MHz": 6.29, "highest_NQR_line_MHz": 1.88}, "O8": {"Vzz_1e21_V_per_m2": 9.19, "asymmetry": 0.55, "isotope": "17O", "quadrupole_coupling_size_MHz": 5.69, "highest_NQR_line_MHz": 1.62}}}, "ground_state": {"method": "r²SCAN", "program": "dft", "energy_above_hull_meV_per_atom": 0, "magnetic_order": "none"}, "notes_on_the_results": {"notes": ["By Löwdin's projections, In's p orbital along the axis of Vzz holds 0.38 electrons, and the two across it 0.37 each on average. These counts move charge from anions to cations, so they compare only between sites with like neighbours, and to about 0.03 electron. In our tests an imbalance of under 0.2 electron followed the gradient poorly.", "Where the asymmetry is near 1, Vzz's sign and axis say little."]}, "run_times": {"this_property": ["r²SCAN single point with electric field gradients (56 atoms, 60 k-points): 20 s on 16 vCPUs (AMD EPYC).", "r²SCAN single point (56 atoms, 60 k-points): 30 s on 16 vCPUs (AMD EPYC).", "Together these used 13 vCPU-minutes."]}}